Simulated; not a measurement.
{"formula": "NbPd9Al2", "space_group": "P4/mmm", "property": "electric field gradients and quadrupole couplings", "method": {"name": "r²SCAN", "program": "our DFT code", "known_error": "In our tests on 74 crystals, 83 quadrupole couplings of various elements lay typically 10% from the measured ones, and within 25% four times in five, though small ones can be far off."}, "notes": ["The gradients are for atoms at rest. Vzz is the tensor's principal value of largest size. A coupling is the size of eQVzz/h, for the isotope's tabulated quadrupole moment Q (Stone, IAEA, INDC(NDS)-0833, 2021). A site's number counts its element's sites in the structure's order."], "caution": "Some of these results are doubtful; see the notes after them.", "structure": {"cell": {"a": 3.901, "c": 11.648}, "sites": [["Nb", "1a", 0, 0, 0], ["Pd", "1c", 0.5, 0.5, 0], ["Pd", "2e", 0, 0.5, 0.5], ["Pd", "2h", 0.5, 0.5, 0.3335], ["Pd", "4i", 0, 0.5, 0.1668], ["Al", "2g", 0, 0, 0.3417]], "relaxed_in": "r²SCAN", "starting_structure": "a calculated one, made by putting other elements into a structure from the Materials Project or the Crystallography Open Database and relaxing it with the learned potential PET-OMat"}, "values": {"sites": {"Nb": {"Vzz_1e21_V_per_m2": 0.55, "asymmetry": 0.0, "isotope": "93Nb", "quadrupole_coupling_size_MHz": 4.22, "highest_NQR_line_MHz": 0.703}, "Pd1": {"Vzz_1e21_V_per_m2": -9.68, "asymmetry": 0.0, "isotope": "105Pd", "quadrupole_coupling_size_MHz": 154, "highest_NQR_line_MHz": 46.3}, "Pd2": {"Vzz_1e21_V_per_m2": -7.34, "asymmetry": 0.16, "isotope": "105Pd", "quadrupole_coupling_size_MHz": 117, "highest_NQR_line_MHz": 35.0}, "Pd3": {"Vzz_1e21_V_per_m2": -6.46, "asymmetry": 0.0, "isotope": "105Pd", "quadrupole_coupling_size_MHz": 103, "highest_NQR_line_MHz": 30.9}, "Pd4": {"Vzz_1e21_V_per_m2": -7.71, "asymmetry": 0.04, "isotope": "105Pd", "quadrupole_coupling_size_MHz": 123, "highest_NQR_line_MHz": 36.9}, "Al": {"Vzz_1e21_V_per_m2": 0.06, "asymmetry": 0.0, "Vzz_axis": "along c", "isotope": "27Al", "quadrupole_coupling_size_MHz": 0.208, "highest_NQR_line_MHz": 0.063}}}, "ground_state": {"method": "r²SCAN", "program": "our DFT code", "energy_above_hull_meV_per_atom": 6, "magnetic_order": "none"}, "notes_on_the_results": {"notes": ["At Al, a coarser mesh of k-points changes the gradient by 21%.", "By Löwdin's projections, Al's p orbital along the axis of Vzz holds 0.69 electrons, and the two across it 0.68 each on average. These counts move charge from anions to cations, so they compare only between sites with like neighbours, and to about 0.03 electron. In our tests an imbalance of under 0.2 electron followed the gradient poorly.", "The gradient at Pd1, Pd2, Pd3 and Pd4 is what is left of large parts that cancel. In our repeats of gradients over 0.3 × 10²¹ V/m² that passed our other checks, our DFT code's and VASP's sizes differed by over a quarter at 3 of 36 sites of Pd and 12 of 55 of Pt.", "At Nb, Pd1, Pd2, Pd3 and Pd4, a coarser mesh of k-points may change the gradient by up to a quarter, or by 0.04 × 10²¹ V/m² where it is small."]}, "run_times": {"this_property": ["Our DFT code, r²SCAN single point with electric field gradients (12 atoms, 1,024 k-points): 12 s on 16 vCPUs (AMD EPYC).", "Our DFT code, r²SCAN single point with electric field gradients (12 atoms, 486 k-points): 19 s on 4 vCPUs (AMD EPYC).", "Our DFT code, r²SCAN single point (12 atoms, 486 k-points): 27 s on 4 vCPUs (AMD EPYC).", "Together these used 6.3 vCPU-minutes."]}}